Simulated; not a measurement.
{"formula": "SbO2", "space_group": "Pnna", "property": "lattice thermal conductivity", "of": {"temperature_K": 300}, "method": {"name": "harmonic phonons by finite displacements in r²SCAN", "program": "Our DFT code for the forces and phonopy 4.13 for the interpolation, with our own scripts for the force constants and sums", "known_error": "In our tests of r²SCAN, 11 of 136 crystals with a measured structure had an imaginary mode, and in 7 crystals whose lowest mode was at 20i to 73i cm⁻¹, VASP's lay within 9 cm⁻¹ of it."}, "notes": ["The values leave out spin–orbit coupling.", "The remaining notes are on the crystal's structure and ground state.", "The gap in r²SCAN is typically 20 to 30% too narrow, by our tests."], "caution": "Some of these results are doubtful; see the notes after them.", "structure": {"cell": {"a": 5.505, "b": 11.863, "c": 4.84}, "sites": [["Sb", "4c", 0.25, 0, 0.2117], ["Sb", "4d", 0.6162, 0.25, 0.25], ["O", "8e", 0.0803, 0.0952, 0.9197], ["O", "8e", 0.139, 0.6906, 0.0029]], "relaxed_in": "r²SCAN", "starting_structure": "a calculated one from the Materials Project"}, "values": {"conductivity_W_per_m_K": null}, "ground_state": {"method": "r²SCAN", "program": "our DFT code", "energy_above_hull_meV_per_atom": 5, "magnetic_order": "none"}, "notes_on_the_results": {"notes": ["No conductivity was calculated, since the Boltzmann equation needs every phonon to be real.", "There are imaginary modes at 2 of the 8 wavevectors that were calculated. The lowest calculated mode is 66i cm⁻¹ at Γ. It has 84% of its kinetic energy on O and 16% on Sb. O moves furthest. So the crystal would distort at 0 K, unless zero-point motion prevents it. Heat can make such a structure stable, which harmonic phonons can't show.", "The remaining notes are on the crystal's structure and ground state.", "The crystal lies 5 meV per atom above another structure of this formula, a measured one (COD 9005378) in space group C2/c."]}, "run_times": {"this_property": ["Our DFT code, r²SCAN single point (24 atoms, 64 k-points): 22 s on 4 vCPUs (AMD EPYC).", "Our DFT code, r²SCAN single point, 85 runs: from 12 s (24 atoms, 64 k-points) to 77 s (48 atoms, 32 k-points) on 16 vCPUs, summing to 33 min.", "Our DFT code, r²SCAN DFPT permittivity and Born charges with their ground state (24 atoms, 48 k-points, further k-points of its own for the field's response): 27 s on 16 vCPUs (AMD EPYC).", "phonopy, phonon spectrum and thermal properties from given force constants (24 atoms): 5 s on 4 vCPUs (AMD EPYC).", "phonopy, phonon density of states from given force constants (24 atoms): 2 s on 4 vCPUs (AMD EPYC).", "Together these used 9.1 vCPU-hours."]}}